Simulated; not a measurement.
{"formula": "BiCu3S3", "space_group": "P2_12_12_1", "property": "the electronic and static permittivities, Born charges and optical vibrations at Γ", "method": {"name": "the dielectric response, starting from the crystal as relaxed in BLYP", "program": "our DFT code", "run_in": "BLYP", "as_run": ["Our DFT code calculated the response to a field and the vibrations at Γ by perturbation theory in BLYP, for the relaxed crystal. The k-mesh may be coarse for the vibrations. It wasn't refined further, since a small error in their forces would change the static permittivity by under 4%."], "by_quantity": ["birefringence: BLYP, of the electrons alone, at long wavelengths; in size", "refractive index: BLYP, of the electrons alone, at long wavelengths"], "in_general": "Perturbation theory gives the electronic permittivity and, except in most magnets, the Born charges. Where it can't take the ground state's functional, another stands in. Harmonic vibrations give the ions' part. Against measurements, r²SCAN's electronic permittivity was typically 5% off (HSE06's 2%), at worst 31% high or 66% low, and the top frequency 3%. Across 120 crystals, r²SCAN's static permittivity was typically 4% off below 20, and 21% above. Our DFT code gives the electrons' response and force constants. A repeat uses VASP. Our own scripts take slopes where runs give only forces or Berry phases, impose symmetry and sum rules, find the modes, and apply Gonze and Lee's formulas."}, "notes": ["Our DFT code calculated the response to a field and the vibrations at Γ by perturbation theory in BLYP, for the relaxed crystal. The k-mesh may be coarse for the vibrations. It wasn't refined further, since a small error in their forces would change the static permittivity by under 4%."], "caution": "Some of these results are doubtful; see the notes after them.", "values": {"electronic_permittivity": 9.8, "static_permittivity": 12.9, "refractive_index": 3.13, "birefringence": 0.511, "lowest_optical_vibration_at_Γ_in_cm⁻¹": 27, "highest_vibration_at_Γ_without_the_longitudinal_shift_in_cm⁻¹": 303, "highest_vibration_at_Γ_with_the_longitudinal_shift_in_cm⁻¹": 304}, "structure": {"cell": {"a": 7.01, "b": 8.607, "c": 10.475}, "sites": [["Bi", "4a", 0.1373, 0.2292, 0.2709], ["Cu", "4a", 0.0192, 0.571, 0.546], ["Cu", "4a", 0.0954, 0.1792, 0.5927], ["Cu", "4a", 0.1604, 0.3504, 0.9038], ["S", "4a", 0.0683, 0.7998, 0.4328], ["S", "4a", 0.0842, 0.841, 0.048], ["S", "4a", 0.0951, 0.5508, 0.7638]], "relaxed_in": "BLYP", "starting_structure": "a measured one from the Crystallography Open Database"}, "notes_on_the_results": {"notes": ["Electronic permittivity ε∞, with the ions held: 10.17 along a, 8.03 along b and 11.19 along c, with a mean of 9.80. Well below the gap and above the vibrations, the mean gives a refractive index of 3.130, and the birefringence is 0.511. In BLYP, whose gaps are usually too narrow, the least direct gap is only 0.86 eV, and spin–orbit coupling is left out, so the index and the figures that follow from it may be far off.", "Born charges in e, as means over directions, with their range over an element's sites: Bi +2.67, Cu +0.61 to +0.75, S −1.68 to −1.50.", "Static permittivity, with the ions free and the cell held: 12.9 along a, 9.36 along b and 16.4 along c, with a mean of 12.9. Of the 3.06 that the ions add to the mean, 0.42 comes from the vibration at 226 cm⁻¹ (kinetic energy 78% S and 16% Cu), 0.40 from that at 187 cm⁻¹ (74% S and 23% Cu) and 0.36 from that at 211 cm⁻¹ (85% S and 12% Cu). The lowest vibration that adds 0.1 or more is at 36 cm⁻¹ (62% Cu, 20% S and 18% Bi), and adds 0.30. The polar vibrations' mean frequency, weighted by what each adds and taken over inverse squares, is 84 cm⁻¹.", "Optical vibrations at Γ, without the longitudinal shift, run from 27 to 303 cm⁻¹, and number 81. The lowest one's kinetic energy is 63% Bi, 22% Cu and 15% S, and the highest one's 91% S. With the field that a long polar wave brings, the highest frequency in any direction is 304 cm⁻¹."], "on_the_method": {"caveats": ["In BLYP, whose gaps are usually too narrow, the least direct gap is only 0.86 eV, and spin–orbit coupling is left out, so the index and the figures that follow from it may be far off."]}}, "run_times": {"this_calculation": ["Our DFT code, BLYP DFPT Γ-point phonons, permittivity and Born charges with their ground state (28 atoms, 54 k-points, 54-point k-mesh for the density and further k-points of its own for the field's response): 6.5 min on 16 vCPUs (AMD EPYC)."]}}